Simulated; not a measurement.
{"material": "SrVO₃ on β-Ga₂O₃(100)", "family": "contacts to zinc oxide and gallium oxide", "design": {"semiconductor": "beta-Ga2O3", "face": "(100)", "contact": "SrVO3"}, "name": "SrVO₃ on β-Ga₂O₃(100)", "semiconductor": "beta-Ga2O3", "semiconductor_face": "(100)", "contact": "SrVO3", "contact_structure": "relaxed from COD 1512117", "contact_space_group": "Pm-3m", "spin": "none, so any magnetic order is left out", "terminating_element": null, "segregated_element": null, "method": "Periodic cells of alternating semiconductor and contact, each with two interfaces and its own orientation of the contact, which takes the strain. The learned potential PET-MAD chose each cell's endings and arrangement. The DFT code then relaxed all but the semiconductor's middle in r²SCAN (PAW, 480 eV). A barrier joins r²SCAN's Fermi level to the bulk's HSE06 band edges through the electrostatic potential in that middle. It and the interface energy are means of the cell's two interfaces. The interface energy is against the bulk semiconductor and the strained contact, whose strain energy is the learned potential's, at the chemical potentials given, which are in the middle of any range that is left free, and against the pure element for any added atoms. That with no reservoir has each cell at the potentials that favour it least, of those that the two crystals allow. A relaxation has settled once its forces are under 0.12 eV/Å and the next step promises under 0.03 eV, or once they are under 0.35 eV/Å and two steps have gained under 0.03 eV.", "check_against_measurements": {"summary": "This method failed its comparison with measurements on such contacts. Against published electron barriers of 28 contacts on ZnO and β-Ga₂O₃, it was 0.57 eV off (root mean square), and 0.28 eV too low on average. The difference between two contacts was 0.75 eV off, which is worse than the 0.25 eV of predicting none, as it makes barriers vary with the metal far more than measured ones do. Compounds and interface energies are unchecked. That comparison came before the search was made to favour stoichiometric faces, and a rerun of most of its cases was still worse than predicting none. The calculated gaps of ZnO and β-Ga₂O₃ are only 2.50 and 4.19 eV, against a measured 3.35 (as quoted in Allen's thesis, University of Canterbury, 2008) and 4.88 (as quoted by Mock et al., Physical Review B 96, 245205, 2017), so hole barriers are probably too low. So these values are this method's, and aren't known to be a real contact's.", "properties": {}}, "notes": ["with one cell, the barrier is that of the arrangement found, and another search could give a different one", "every interface is clean and at 0 K; the search lets the outer 3 to 4 Å of each crystal mix, which for a reactive metal can take up most or all of the contact, as that may be only 11 Å thick", "the search is short and can miss the lowest arrangement, and the barriers have no image lowering or band bending", "the k-mesh is shifted to leave out the zone's centre, so states at a band's very edge aren't sampled; a negative barrier means that the Fermi level lies in the band, and its size is rough"], "caution": "Some of these results are doubtful; see the notes after them.", "electron_barrier_eV": 0.93, "hole_barrier_eV": 3.25, "hse06_band_gap_eV": 4.19, "interface_energy_J_per_m2": 0.34, "interface_energy_with_no_reservoir_J_per_m2": 2.22, "values_are": "means over the cells", "cells_without_a_result": 0, "barrier_standard_error_eV": 0.27, "barrier_standard_error_is": "from the 0.27 eV by which such a contact's cells usually scatter", "chemical_potentials_against_the_elements_eV": {"Ga": -2.61, "O": -1.74, "Sr": -4.96, "V": -4.96}, "cells": [{"contact_face": "(100)", "contact_strains_percent": [0.4, -4.0], "area_angstrom2": 70.6, "formula": "Ga62O146Sr18V15", "electron_barrier_eV": 0.93, "hole_barrier_eV": 3.25, "interface_energy_J_per_m2": 0.34, "k_mesh": [4, 4, 1], "largest_force_eV_per_angstrom": 0.201, "relaxation_settled": false, "thickest_mixed_layer_angstrom": 0.0, "contact_atoms": 83, "contact_atoms_over_3.6_angstrom_from_the_semiconductors": 65, "structure_from_the_learned_potential": {"lattice_angstrom": [[6.077, 5.808, 0.0], [-6.077, 5.808, 0.0], [-1.762, 1.512, 39.254]], "species": ["O", "O", "O", "O", "O", "O", "O", "O", "O", "V", "O", "V", "V", "V", "V", "O", "O", "O", "O", "O", "Sr", "Sr", "Sr", "Sr", "O", "O", "O", "O", "O", "O", "O", "O", "Ga", "Ga", "Ga", "Ga", "Ga", "Ga", "Ga", "O", "O", "O", "O", "O", "O", "O", "O", "Ga", "Ga", "Ga", "Ga", "Ga", "Ga", "Ga", "Ga", "O", "O", "O", "O", "O", "O", "O", "O", "O", "O", "O", "O", "O", "O", "O", "O", "Ga", "Ga", "Ga", "Ga", "Ga", "Ga", "Ga", "Ga", "O", "O", "O", "O", "O", "O", "O", "O", "Ga", "Ga", "Ga", "Ga", "Ga", "Ga", "Ga", "Ga", "O", "O", "O", "O", "O", "O", "O", "O", "O", "O", "O", "O", "O", "O", "O", "O", "Ga", "Ga", "Ga", "Ga", "Ga", "Ga", "Ga", "Ga", "O", "O", "O", "O", "O", "O", "O", "O", "Ga", "Ga", "Ga", "Ga", "Ga", "Ga", "Ga", "Ga", "O", "O", "O", "O", "O", "O", "O", "O", "O", "O", "O", "O", "O", "O", "O", "O", "Ga", "Ga", "Ga", "Ga", "Ga", "Ga", "Ga", "Ga", "O", "O", "O", "O", "O", "O", "O", "O", "Ga", "Ga", "Ga", "Ga", "Ga", "Ga", "Ga", "O", "O", "O", "O", "O", "O", "O", "O", "Sr", "Sr", "Sr", "Sr", "O", "O", "O", "O", "O", "V", "V", "V", "V", "V", "O", "O", "O", "O", "O", "O", "O", "O", "O", "O", "Sr", "Sr", "Sr", "Sr", "Sr", "O", "O", "O", "O", "O", "V", "V", "V", "V", "V", "O", "O", "O", "O", "O", "O", "O", "O", "O", "O", "Sr", "Sr", "Sr", "Sr", "Sr", "O", "O", "O", "O", "O"], "cartesian_positions_angstrom": [[-3.33, 5.67, -15.856], [0.2, 4.316, -15.835], [2.776, 5.562, -15.837], [-4.622, 7.911, -15.73], [-2.101, 3.161, -15.805], [-2.14, 9.017, -15.74], [1.512, 7.881, -15.591], [0.273, 10.238, -15.514], [-0.894, 0.862, -15.733], [0.649, 6.06, -15.62], [-0.962, 6.679, -15.632], [1.894, 9.592, -15.586], [-1.767, 10.733, -15.398], [-3.028, 7.321, -15.394], [-0.521, 2.6, -15.392], [0.949, 5.953, -13.954], [-3.678, 3.971, -13.903], [4.258, 5.085, -13.746], [-3.012, 7.181, -13.725], [-0.568, 2.64, -13.728], [2.913, 7.293, -13.44], [-5.459, 5.611, -13.078], [-1.302, 5.264, -13.23], [3.056, 3.002, -11.723], [1.15, 1.429, -11.216], [-1.151, 7.244, -11.238], [1.102, 4.369, -11.233], [-1.633, 1.684, -11.079], [-4.483, 4.259, -10.971], [-1.058, 10.214, -11.206], [1.629, 7.511, -11.092], [-1.619, 4.247, -10.98], [0.069, 8.712, -10.717], [-0.067, 2.908, -10.76], [-3.049, 3.006, -10.586], [4.595, 5.849, -10.09], [1.465, 5.829, -10.146], [-4.587, 5.879, -9.977], [-1.479, 5.893, -10.001], [3.021, 5.795, -9.14], [-3.028, 5.896, -9.023], [-0.028, 0.098, -8.96], [0.034, 5.897, -8.982], [-3.033, 8.694, -9.02], [0.01, 8.71, -8.853], [-0.013, 2.911, -8.88], [-3.04, 2.888, -8.751], [-1.594, 8.741, -7.9], [1.588, 2.934, -7.918], [-1.482, 2.941, -7.756], [1.489, 8.749, -7.743], [3.033, 5.733, -7.08], [-0.015, 11.564, -7.027], [-3.036, 5.794, -7.037], [0.016, 5.752, -7.038], [4.543, 4.541, -7.014], [-1.515, 4.575, -6.974], [-4.556, 4.578, -6.971], [1.529, 4.534, -7.015], [4.548, 7.138, -6.873], [-1.521, 7.166, -6.892], [1.526, 7.133, -6.87], [-4.551, 7.171, -6.896], [-3.038, 5.967, -5.049], [0.0, 0.156, -5.054], [0.001, 5.963, -5.055], [3.039, 5.958, -5.062], [-3.038, 8.578, -4.931], [0.0, 2.77, -4.931], [0.0, 8.578, -4.931], [3.038, 8.578, -4.931], [-1.519, 7.369, -4.864], [1.519, 1.561, -4.864], [1.519, 7.369, -4.864], [-1.519, 1.561, -4.864], [-3.038, 4.38, -4.054], [0.0, 10.188, -4.054], [0.0, 4.38, -4.054], [3.038, 4.38, -4.054], [-1.519, 4.423, -3.02], [-4.557, 4.423, -3.02], [1.519, 4.423, -3.02], [4.557, 4.423, -3.02], [-1.519, 7.234, -2.931], [-4.557, 7.234, -2.931], [1.519, 7.234, -2.931], [4.557, 7.234, -2.931], [0.0, 7.276, -1.897], [-3.038, 7.276, -1.897], [3.038, 7.276, -1.897], [0.0, 1.469, -1.897], [-1.519, 4.288, -1.087], [1.519, 10.096, -1.087], [1.519, 4.288, -1.087], [-1.519, 10.096, -1.087], [0.0, 3.079, -1.02], [-3.038, 3.079, -1.02], [3.038, 3.079, -1.02], [0.0, 8.886, -1.02], [0.0, 5.69, -0.913], [-3.038, 5.69, -0.913], [3.038, 5.69, -0.913], [0.0, 11.498, -0.913], [-1.519, 4.504, 0.913], [-4.557, 4.504, 0.913], [1.519, 4.504, 0.913], [4.557, 4.504, 0.913], [-1.519, 7.116, 1.02], [-4.557, 7.116, 1.02], [1.519, 7.116, 1.02], [4.557, 7.116, 1.02], [0.0, 5.907, 1.087], [-3.038, 5.907, 1.087], [3.038, 5.907, 1.087], [0.0, 0.099, 1.087], [-1.519, 2.918, 1.897], [1.519, 8.726, 1.897], [1.519, 2.918, 1.897], [-1.519, 8.726, 1.897], [0.0, 2.961, 2.931], [-3.038, 2.961, 2.931], [3.038, 2.961, 2.931], [0.0, 8.769, 2.931], [0.0, 5.772, 3.02], [-3.038, 5.772, 3.02], [3.038, 5.772, 3.02], [0.0, 11.58, 3.02], [1.519, 5.814, 4.054], [-1.519, 5.814, 4.054], [4.557, 5.814, 4.054], [-4.557, 5.814, 4.054], [0.0, 2.826, 4.864], [3.038, 8.634, 4.864], [-3.038, 8.634, 4.864], [0.0, 8.634, 4.864], [1.519, 1.616, 4.931], [-1.519, 1.616, 4.931], [-1.519, 7.424, 4.931], [1.519, 7.424, 4.931], [1.52, 4.227, 5.05], [-1.52, 4.231, 5.054], [-1.519, 10.038, 5.052], [1.52, 10.044, 5.06], [0.009, 8.865, 6.869], [-3.042, 3.06, 6.87], [0.004, 3.03, 6.891], [3.031, 3.024, 6.897], [3.033, 5.616, 6.969], [-0.002, 5.62, 6.965], [0.013, 11.463, 7.007], [-3.043, 5.658, 7.012], [4.568, 4.44, 7.024], [-1.531, 4.442, 7.039], [1.514, 4.4, 7.045], [-4.553, 4.465, 7.072], [3.07, 7.253, 7.743], [-0.033, 7.252, 7.751], [0.078, 1.455, 7.899], [-3.103, 7.26, 7.918], [1.521, 7.298, 8.749], [4.549, 7.285, 8.849], [-1.5, 7.282, 8.873], [-1.5, 10.099, 8.954], [1.517, 1.497, 9.015], [-1.537, 4.302, 8.985], [1.5, 4.302, 9.04], [-4.542, 4.39, 9.112], [3.065, 4.322, 9.987], [-0.034, 10.151, 10.066], [-0.043, 4.294, 10.041], [-2.986, 4.382, 10.12], [1.527, 7.203, 10.585], [4.493, 7.284, 10.716], [-1.456, 7.282, 10.753], [2.966, 5.949, 10.969], [0.116, 8.517, 11.058], [0.1, 5.949, 11.018], [2.93, 8.511, 11.076], [-2.664, 5.851, 11.19], [-0.354, 2.906, 11.224], [5.618, 5.765, 11.207], [-2.655, 8.771, 11.22], [-4.581, 7.203, 11.762], [4.129, 4.539, 13.073], [1.85, 8.806, 13.43], [0.132, 5.148, 13.389], [-0.767, 7.7, 13.7], [-5.561, 5.215, 13.714], [1.657, 3.102, 13.721], [2.448, 6.363, 13.86], [-2.166, 4.298, 13.868], [-5.613, 5.343, 15.37], [-0.813, 7.684, 15.365], [1.69, 2.971, 15.389], [2.874, 6.483, 15.568], [-1.999, 4.19, 15.522], [4.527, 5.881, 15.521], [0.829, 7.144, 15.733], [-2.733, 8.235, 15.69], [0.878, 1.272, 15.725], [-2.769, 2.442, 15.624], [-0.32, 3.625, 15.662], [-1.483, 5.982, 15.758], [-0.358, 9.451, 15.72], [-4.005, 4.736, 15.782], [2.055, 4.671, 15.803], [3.904, 4.177, 17.583], [-3.308, 6.493, 17.568], [1.558, 8.788, 17.586], [0.333, 5.339, 17.583], [-0.904, 1.884, 17.557], [-5.816, 5.339, 17.751], [-0.904, 7.723, 17.814], [-2.122, 4.187, 17.665], [2.762, 6.491, 17.491], [1.552, 2.9, 17.784], [-5.802, 5.338, 19.481], [-0.956, 7.67, 19.559], [-2.155, 4.166, 19.605], [2.718, 6.494, 19.7], [1.463, 3.024, 19.606], [4.565, 5.9, 19.599], [-2.692, 8.236, 19.678], [-3.975, 4.755, 19.598], [0.932, 7.07, 19.626], [-0.301, 3.582, 19.544], [-0.286, 9.417, 19.737], [-1.51, 5.929, 19.64], [-2.75, 2.393, 19.483], [2.141, 4.78, 19.491], [0.884, 1.226, 19.721], [3.918, 4.135, 21.632], [-3.408, 6.481, 21.602], [1.464, 8.836, 21.612], [0.242, 5.332, 21.613], [-0.906, 1.833, 21.629], [-5.817, 5.332, 21.775], [-0.892, 7.682, 21.677], [-2.121, 4.081, 21.374], [2.797, 6.47, 21.448], [1.538, 3.103, 21.421]]}, "structure_relaxed_in_r2scan": {"lattice_angstrom": [[6.077, 5.808, 0.0], [-6.077, 5.808, 0.0], [-1.488, 1.698, 39.018]], "species": ["O", "O", "O", "O", "O", "O", "O", "O", "O", "V", "O", "V", "V", "V", "V", "O", "O", "O", "O", "O", "Sr", "Sr", "Sr", "Sr", "O", "O", "O", "O", "O", "O", "O", "O", "Ga", "Ga", "Ga", "Ga", "Ga", "Ga", "Ga", "O", "O", "O", "O", "O", "O", "O", "O", "Ga", "Ga", "Ga", "Ga", "Ga", "Ga", "Ga", "Ga", "O", "O", "O", "O", "O", "O", "O", "O", "O", "O", "O", "O", "O", "O", "O", "O", "Ga", "Ga", "Ga", "Ga", "Ga", "Ga", "Ga", "Ga", "O", "O", "O", "O", "O", "O", "O", "O", "Ga", "Ga", "Ga", "Ga", "Ga", "Ga", "Ga", "Ga", "O", "O", "O", "O", "O", "O", "O", "O", "O", "O", "O", "O", "O", "O", "O", "O", "Ga", "Ga", "Ga", "Ga", "Ga", "Ga", "Ga", "Ga", "O", "O", "O", "O", "O", "O", "O", "O", "Ga", "Ga", "Ga", "Ga", "Ga", "Ga", "Ga", "Ga", "O", "O", "O", "O", "O", "O", "O", "O", "O", "O", "O", "O", "O", "O", "O", "O", "Ga", "Ga", "Ga", "Ga", "Ga", "Ga", "Ga", "Ga", "O", "O", "O", "O", "O", "O", "O", "O", "Ga", "Ga", "Ga", "Ga", "Ga", "Ga", "Ga", "O", "O", "O", "O", "O", "O", "O", "O", "Sr", "Sr", "Sr", "Sr", "O", "O", "O", "O", "O", "V", "V", "V", "V", "V", "O", "O", "O", "O", "O", "O", "O", "O", "O", "O", "Sr", "Sr", "Sr", "Sr", "Sr", "O", "O", "O", "O", "O", "V", "V", "V", "V", "V", "O", "O", "O", "O", "O", "O", "O", "O", "O", "O", "Sr", "Sr", "Sr", "Sr", "Sr", "O", "O", "O", "O", "O"], "cartesian_positions_angstrom": [[-3.565, 5.505, -15.766], [0.012, 4.224, -15.677], [2.548, 5.466, -15.711], [-4.81, 7.751, -15.644], [-2.282, 3.037, -15.642], [-2.373, 8.928, -15.634], [1.288, 7.764, -15.563], [0.069, 10.106, -15.458], [-1.11, 0.738, -15.596], [0.568, 5.999, -15.483], [-1.175, 6.558, -15.578], [1.74, 9.513, -15.52], [-1.924, 10.634, -15.307], [-3.115, 7.181, -15.357], [-0.61, 2.508, -15.316], [0.761, 5.914, -13.826], [-3.896, 3.841, -13.812], [4.088, 4.962, -13.643], [-3.13, 7.023, -13.678], [-0.622, 2.508, -13.637], [2.835, 7.223, -13.494], [-5.562, 5.686, -13.162], [-1.528, 5.048, -13.392], [3.07, 3.008, -11.879], [1.145, 1.432, -11.2], [-1.169, 7.299, -11.194], [1.15, 4.331, -11.162], [-1.632, 1.678, -11.019], [-4.481, 4.239, -10.926], [-1.065, 10.215, -11.158], [1.628, 7.492, -11.046], [-1.617, 4.241, -10.987], [0.067, 8.718, -10.702], [-0.056, 2.902, -10.758], [-3.048, 2.986, -10.573], [4.593, 5.842, -10.057], [1.469, 5.816, -10.118], [-4.585, 5.875, -9.987], [-1.479, 5.898, -10.034], [3.022, 5.809, -9.091], [-3.022, 5.894, -9.023], [-0.015, 0.092, -8.939], [0.017, 5.886, -8.974], [-3.032, 8.699, -8.989], [0.017, 8.712, -8.827], [-0.016, 2.909, -8.864], [-3.035, 2.904, -8.73], [-1.59, 8.74, -7.895], [1.583, 2.934, -7.919], [-1.48, 2.944, -7.75], [1.495, 8.753, -7.735], [3.033, 5.727, -7.078], [-0.011, 11.562, -7.024], [-3.032, 5.795, -7.046], [0.012, 5.752, -7.042], [4.546, 4.538, -6.99], [-1.516, 4.573, -6.949], [-4.55, 4.579, -6.945], [1.524, 4.532, -6.997], [4.549, 7.137, -6.856], [-1.518, 7.161, -6.875], [1.527, 7.132, -6.856], [-4.552, 7.168, -6.88], [-3.038, 5.974, -5.033], [0.0, 0.163, -5.037], [0.001, 5.969, -5.039], [3.038, 5.964, -5.044], [-3.038, 8.578, -4.931], [0.0, 2.77, -4.931], [0.0, 8.578, -4.931], [3.038, 8.578, -4.931], [-1.519, 7.369, -4.864], [1.519, 1.561, -4.864], [1.519, 7.369, -4.864], [-1.519, 1.561, -4.864], [-3.038, 4.38, -4.054], [0.0, 10.188, -4.054], [0.0, 4.38, -4.054], [3.038, 4.38, -4.054], [-1.519, 4.423, -3.02], [-4.557, 4.423, -3.02], [1.519, 4.423, -3.02], [4.557, 4.423, -3.02], [-1.519, 7.234, -2.931], [-4.557, 7.234, -2.931], [1.519, 7.234, -2.931], [4.557, 7.234, -2.931], [0.0, 7.276, -1.897], [-3.038, 7.276, -1.897], [3.038, 7.276, -1.897], [0.0, 1.469, -1.897], [-1.519, 4.288, -1.087], [1.519, 10.096, -1.087], [1.519, 4.288, -1.087], [-1.519, 10.096, -1.087], [0.0, 3.079, -1.02], [-3.038, 3.079, -1.02], [3.038, 3.079, -1.02], [0.0, 8.886, -1.02], [0.0, 5.69, -0.913], [-3.038, 5.69, -0.913], [3.038, 5.69, -0.913], [0.0, 11.498, -0.913], [-1.519, 4.504, 0.913], [-4.557, 4.504, 0.913], [1.519, 4.504, 0.913], [4.557, 4.504, 0.913], [-1.519, 7.116, 1.02], [-4.557, 7.116, 1.02], [1.519, 7.116, 1.02], [4.557, 7.116, 1.02], [0.0, 5.907, 1.087], [-3.038, 5.907, 1.087], [3.038, 5.907, 1.087], [0.0, 0.099, 1.087], [-1.519, 2.918, 1.897], [1.519, 8.726, 1.897], [1.519, 2.918, 1.897], [-1.519, 8.726, 1.897], [0.0, 2.961, 2.931], [-3.038, 2.961, 2.931], [3.038, 2.961, 2.931], [0.0, 8.769, 2.931], [0.0, 5.772, 3.02], [-3.038, 5.772, 3.02], [3.038, 5.772, 3.02], [0.0, 11.58, 3.02], [1.519, 5.814, 4.054], [-1.519, 5.814, 4.054], [4.557, 5.814, 4.054], [-4.557, 5.814, 4.054], [0.0, 2.826, 4.864], [3.038, 8.634, 4.864], [-3.038, 8.634, 4.864], [0.0, 8.634, 4.864], [1.519, 1.616, 4.931], [-1.519, 1.616, 4.931], [-1.519, 7.424, 4.931], [1.519, 7.424, 4.931], [1.519, 4.218, 5.03], [-1.521, 4.224, 5.036], [-1.518, 10.031, 5.033], [1.52, 10.038, 5.041], [0.007, 8.866, 6.852], [-3.044, 3.064, 6.854], [-0.001, 3.033, 6.873], [3.03, 3.025, 6.877], [3.028, 5.617, 6.938], [-0.0, 5.622, 6.942], [0.009, 11.465, 6.981], [-3.039, 5.659, 6.989], [4.565, 4.441, 7.021], [-1.528, 4.441, 7.043], [1.512, 4.398, 7.05], [-4.553, 4.469, 7.074], [3.062, 7.248, 7.73], [-0.038, 7.25, 7.744], [0.07, 1.454, 7.891], [-3.101, 7.256, 7.912], [1.516, 7.29, 8.725], [4.54, 7.285, 8.821], [-1.501, 7.284, 8.856], [-1.51, 10.107, 8.933], [1.515, 1.493, 8.979], [-1.53, 4.313, 8.977], [1.497, 4.301, 9.03], [-4.543, 4.383, 9.079], [3.064, 4.321, 9.988], [-0.037, 10.159, 10.044], [-0.043, 4.296, 10.054], [-2.991, 4.386, 10.107], [1.525, 7.217, 10.568], [4.49, 7.276, 10.697], [-1.463, 7.288, 10.749], [2.96, 5.965, 10.917], [0.113, 8.516, 10.994], [0.097, 5.952, 11.01], [2.927, 8.522, 11.043], [-2.693, 5.877, 11.143], [-0.341, 2.862, 11.168], [5.619, 5.77, 11.167], [-2.649, 8.769, 11.202], [-4.586, 7.207, 11.889], [4.162, 4.513, 13.146], [1.86, 8.848, 13.493], [0.204, 5.282, 13.488], [-0.745, 7.778, 13.636], [-5.501, 5.276, 13.636], [1.718, 3.223, 13.671], [2.587, 6.435, 13.789], [-2.081, 4.316, 13.78], [-5.583, 5.431, 15.295], [-0.805, 7.76, 15.31], [1.678, 3.073, 15.344], [2.915, 6.536, 15.509], [-2.004, 4.252, 15.432], [4.681, 5.945, 15.472], [0.942, 7.18, 15.621], [-2.599, 8.323, 15.624], [1.034, 1.319, 15.62], [-2.634, 2.494, 15.579], [-0.165, 3.693, 15.593], [-1.368, 6.02, 15.654], [-0.199, 9.489, 15.627], [-3.871, 4.789, 15.686], [2.224, 4.757, 15.737], [4.029, 4.24, 17.477], [-3.209, 6.562, 17.441], [1.629, 8.85, 17.488], [0.422, 5.411, 17.48], [-0.819, 1.94, 17.429], [-5.699, 5.418, 17.657], [-0.793, 7.767, 17.724], [-2.022, 4.252, 17.607], [2.868, 6.567, 17.447], [1.623, 2.974, 17.681], [-5.684, 5.403, 19.394], [-0.883, 7.734, 19.492], [-2.028, 4.227, 19.502], [2.8, 6.558, 19.59], [1.572, 3.082, 19.503], [4.67, 5.97, 19.506], [-2.616, 8.302, 19.547], [-3.885, 4.82, 19.505], [1.05, 7.129, 19.513], [-0.207, 3.655, 19.47], [-0.201, 9.488, 19.602], [-1.428, 5.989, 19.53], [-2.65, 2.464, 19.417], [2.236, 4.841, 19.398], [0.98, 1.304, 19.614], [4.028, 4.208, 21.543], [-3.288, 6.54, 21.514], [1.589, 8.907, 21.494], [0.347, 5.392, 21.537], [-0.819, 1.901, 21.511], [-5.695, 5.385, 21.601], [-0.798, 7.722, 21.46], [-2.028, 4.169, 21.294], [2.877, 6.533, 21.343], [1.647, 3.161, 21.331]]}}], "notes_on_the_results": {"notes": ["the relaxation of cell 1 stopped before it had settled, so those values aren't a fully relaxed interface's", "the search could add or remove atoms at the chemical potentials given, as if from a reservoir, and the interface energy includes what that gained; had the two crystals been their only source, with pure elements left over, the same cells would give 2.22 J/m², or less if those elements reacted in turn", "the valence edge is the highest level on the k-mesh, without spin–orbit coupling, so the gap and the hole barrier may be a little over this method's converged values"]}, "run_times": ["structure search with the learned potential PET-MAD (241 atoms): 1,531 s on 16 vCPUs (AMD EPYC).", "r²SCAN relaxation (241 atoms): 1,268 s on 16 vCPUs (AMD EPYC).", "r²SCAN single point (241 atoms): 522 s on 60 vCPUs (AMD EPYC)."]}